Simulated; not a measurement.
{"formula": "Ba2Mg2Zn", "space_group": "C2/c", "property": "magnetic ground state among collinear orders", "method": {"name": "r²SCAN", "program": "dft", "known_error": "On metals with no moment on V to Ni or in an f shell in our tests, it told rightly whether a magnet has a net moment or is an antiferromagnet in 4 of 7, gave moments to 7 of 18 that have no magnetic order, and made weak magnets' moments several times too large. Its competing phases and elements may have used any of our builds. Put on one zero, their energies agreed within 0.13 meV per atom in nine of ten, but about one magnetic run in fifty ended in another state."}, "notes": ["The moments are spins alone, and a site's is that within a sphere whose radius is about 0.4 of its atom's shortest bond.", "The polarisation is averaged over about 0.1 eV."], "caution": "Some of these results are doubtful; see the notes after them.", "structure": {"cell": {"a": 12.199, "b": 7.548, "c": 8.073, "beta": 109.68}, "sites": [["Ba", "8f", 0.1678, 0.0806, 0.1425], ["Mg", "8f", 0.0813, 0.3826, 0.4531], ["Zn", "4e", 0, 0.6948, 0.25]], "relaxed_in": "r²SCAN", "starting_structure": "a calculated one from the Alexandria database"}, "values": {"magnetic_order": "ferromagnetic", "kind_of_order_is_decided_in_this_method": false, "net_moment_μB_per_formula_unit": 0.29, "magnetisation_T": 0.019, "site_moments_μB": {"Ba": 0.04}, "spin_polarisation_at_fermi_level_percent": 4}, "ground_state": {"method": "r²SCAN", "program": "dft", "energy_above_hull_meV_per_atom": 49}, "notes_on_the_results": {"notes": ["The magnetic order is undecided, since a rougher run with opposed spins, which are slight within the atomic spheres, ended near or below parallel spins and wasn't followed up. The values are for the lowest of the other states. DFT often gives a metal weak moments that the real one lacks, so this one's may not be real.", "No state is clearly lower than this one, of those found from seven collinear starts. One rougher run, whose opposed spins are slight within the atomic spheres, ended 0.2 meV per Zn below parallel spins, and isn't counted among the other states."]}}